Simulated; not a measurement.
{"formula": "KPrTe4", "space_group": "P4/nbm", "property": "band gap under pressure", "method": {"name": "r²SCAN+rVV10, from cells of slightly less and more volume with the shape and atoms relaxed, at 0 K", "program": "our DFT code", "known_error": "In our tests of r²SCAN on nine mostly stiff crystals without moments, the gap's dE/d ln V was on average 1.0 eV from the measured one and its dE/dP 7 meV per GPa, though a soft crystal's error per GPa can be many times that; none of those tests used our PAW files with 4f in the core."}, "notes": ["With 4f held in the core, the band edges are those of the other electrons, and the real crystal may have a 4f level between them.", "The slopes leave out spin–orbit coupling, which can change them.", "The remaining notes are on the crystal's structure and ground state.", "Pr is calculated as trivalent, with its 4f electrons held in the core, so their moment and levels are left out. Its PAW file is pslibrary's, regenerated with an added f projector that was set by agreement with VASP.", "Without spin–orbit coupling, a narrow gap in r²SCAN+rVV10 of a compound of Sb, Te, Hg or Tl can be too wide as well as too narrow.", "The ground state's values with spin–orbit coupling are our DFT code's without it, plus the changes that VASP finds in r²SCAN, since our DFT code can't add it with our PAW files that hold 4f electrons in the core."], "caution": "Some of these results are doubtful; see the notes after them.", "values": {"gap_slope_with_pressure_meV_per_GPa": -20.4, "gap_slope_with_log_volume_eV": 0.55, "least_direct_gap_slope_with_log_volume_eV": 1.49, "hydrostatic_bulk_modulus_GPa": 27.0}, "structure": {"origin_choice": 2, "cell": {"a": 6.946, "c": 8.707}, "sites": [["K", "2a", 0.25, 0.25, 0], ["Pr", "2b", 0.25, 0.25, 0.5], ["Te", "8m", 0.1078, 0.8922, 0.2789]], "relaxed_in": "r²SCAN+rVV10", "starting_structure": "a measured one from the Crystallography Open Database"}, "ground_state": {"method": "r²SCAN+rVV10", "program": "our DFT code", "energy_above_hull_meV_per_atom": 0, "band_gap_eV": 0.45, "band_gap_with_spin_orbit_eV": 0.4, "magnetic_order_without_4f_moments": "none"}, "notes_on_the_results": {"notes": ["With 2% less and more volume (steps of 0.02 in ln V), and the shape and atoms relaxed, the pressure changes by +0.56 and −0.51 GPa, which is a bulk modulus of 27.0 GPa. Each 1% of volume changes a by 0.19% and c by 0.61%.", "The r²SCAN+rVV10 gap changes by −11 meV when squeezed and by +11 meV when stretched, so dE/d ln V is 0.55 eV and dE/dP is −20.4 meV per GPa.", "The least direct gap changes by −31 meV when squeezed and by +28 meV when stretched, so its dE/d ln V is 1.49 eV and its dE/dP is −55.2 meV per GPa.", "A slope of under 1 eV in the volume is within the method's error, so even its sign is unsure."]}, "run_times": {"this_property": ["Our DFT code, r²SCAN+rVV10 relaxation in a fixed cell, 5 runs (12 atoms, 96 k-points): from 13 s (1 step) to 18 s (3 steps) on 16 vCPUs (AMD EPYC), summing to 79 s.", "Our DFT code, r²SCAN+rVV10 single point with band energies, 3 runs (12 atoms, 64 k-points, bands at 32 k-points): 9 to 11 s each on 16 vCPUs (AMD EPYC), summing to 31 s.", "Together these used 29 vCPU-minutes."]}}